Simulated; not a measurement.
{"formula": "NiSO4·H2O", "space_group": "C2/c", "property": "the elastic constants, and the bulk, shear and Young's moduli", "method": {"name": "small strains, starting from the crystal as relaxed in r²SCAN+D3", "program": "our DFT code", "run_in": "r²SCAN+D3", "as_run": ["Our DFT code strained the relaxed crystal, in r²SCAN+D3."], "by_quantity": ["bulk modulus: r²SCAN+D3, Hill's mean"], "in_general": "The cell is strained slightly along each independent direction, its atoms are relaxed, and the elastic constants are read from the stresses, in the ground state's own method and magnetic order. The moduli are Hill's means for a dense polycrystal at 0 K. They say how a perfect crystal gives at first, and nothing of when it yields or breaks. Our DFT code, VASP or ABINIT gives the forces and stresses, and our own scripts fit the constants to them. Outside our DFT code they also relax the atoms, and they correct VASP's stress for its cutoff."}, "notes": ["Our DFT code strained the relaxed crystal, in r²SCAN+D3."], "structure": {"cell": {"a": 6.741, "b": 7.627, "c": 7.356, "beta": 117.22}, "sites": [["Ni", "4c", 0.25, 0.25, 0], ["H", "8f", 0.087, 0.0443, 0.703], ["S", "4e", 0, 0.4089, 0.25], ["O", "4e", 0, 0.8799, 0.25], ["O", "8f", 0.0142, 0.2994, 0.0922], ["O", "8f", 0.2021, 0.4773, 0.8427]], "relaxed_in": "r²SCAN+D3", "starting_structure": "a measured one from the Crystallography Open Database"}, "values": {"bulk_modulus_in_GPa": 72, "shear_modulus_in_GPa": 32, "Young's_modulus_in_GPa": 84}, "notes_on_the_results": {"notes": ["Elastic constants in GPa (atoms relaxed under strains of about 1%, x along a and y in the plane of a and b): C₁₁ = 174, C₁₂ = 74.2, C₁₃ = 43.6, C₂₂ = 105, C₂₃ = 37.8, C₃₃ = 105, C₄₄ = 37.8, C₅₅ = 47.8, C₆₆ = 19.3, C₁₅ = −31.9, C₂₅ = −7.7, C₃₅ = −7.1, C₄₆ = 10.1.", "A polycrystal, by Hill's mean: bulk modulus 72.5 GPa, shear modulus 32.3 GPa, Young's modulus 84.4 GPa, Poisson's ratio 0.31."]}, "run_times": {"this_calculation": ["Our DFT code, r²SCAN+D3 relaxation in a fixed cell for the elastic constants, 9 runs (36 atoms, 60 k-points, spin-polarised): from 22 s (6 steps) to 3.2 min (7 steps) on 16 vCPUs, summing to 11 min."]}}